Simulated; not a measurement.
{"formula": "SrLaIrO6", "space_group": "P-31c", "property": "dielectric response", "method": {"name": "PBEsol+U (U = 2.5 eV on Ir) perturbation theory, at 0 K", "program": "dft", "known_error": "In our tests of PBEsol on magnetic insulators, nearly all with a U, the electronic permittivity was typically 17% above the measured one (17 crystals, whose mean errors ran from 5 to 40%), and the static one typically 15% off, mostly too high, and at worst by about 43% (19, many measured at room temperature), but no tested crystal had a moment on a 4d or 5d metal."}, "notes": ["HSE06, or a U, can also open a gap in a crystal that is really a metal, and an insulator's response then doesn't apply to it.", "The remaining notes are on the crystal's structure and ground state.", "Without a U, r²SCAN can turn an insulating oxide or halide with moments into a metal.", "The magnetic orders were compared without spin–orbit coupling, which is strong on Ir, and can change which is lowest.", "r²SCAN can give a metal moments that are too large, or that the real one lacks, and can choose the wrong order."], "caution": "Some of these results are doubtful; see the notes after them.", "values": {"static_permittivity": null, "electronic_permittivity": null, "ionic_permittivity": null, "refractive_index": null, "principal_refractive_indices": null, "birefringence": null, "reflectance_below_the_gap": null, "electronic_polarisability_Å3_per_formula_unit": null, "static_permittivity_tensor": null, "electronic_permittivity_tensor": null, "born_charges_e": null, "infrared_active_frequencies_cm-1": null, "permittivity_that_each_adds": null, "other_optical_frequencies_cm-1": null, "highest_polar_longitudinal_frequency_cm-1": null}, "structure": {"cell": {"a": 5.804, "c": 9.587}, "sites": [["Sr", "2b", 0, 0, 0], ["La", "2c", "1/3", "2/3", 0.25], ["Ir", "2d", "2/3", "1/3", 0.25], ["O", "12i", 0.0625, 0.3958, 0.6387]], "relaxed_in": "r²SCAN", "starting_structure": "a calculated one from the Alexandria database"}, "ground_state": {"method": "r²SCAN", "program": "dft", "energy_above_hull_meV_per_atom": 125, "magnetic_order": "ferromagnetic"}, "notes_on_the_results": {"notes": ["No permittivity is given. In r²SCAN the gap is under 0.3 eV, so the crystal was relaxed again in PBEsol+U, with a U of 2.5 eV on Ir. These results are for that crystal, and the structure that is given is the one from which it began. The new cell is 1.4% smaller. In PBEsol+U the crystal has no gap, so it screens a steady field completely.", "The crystal has no gap in r²SCAN, and a separate run found one of 0.39 eV in HSE06. That gap is without spin–orbit coupling, which could narrow or close it."]}, "run_times": {"this_property": ["PBEsol+U single point, 8 runs (18 atoms, spin-polarised): from 12 s (16 k-points, light settings) to 38 s (32 k-points) on 4 vCPUs (Intel Xeon), summing to 3.0 min.", "PBEsol+U search for the lowest filling of the orbitals, 2 runs (18 atoms, 12 k-points, spin-polarised, light settings): 16 to 82 s each on 4 vCPUs (Intel Xeon).", "PBEsol+U relaxation, 2 runs (18 atoms, spin-polarised): 42 s (360 k-points, 2 steps) and 70 s (128 k-points, 8 steps) on 16 vCPUs (Intel Xeon).", "PBEsol+U single point with band energies, 2 runs (18 atoms, 360 k-points, spin-polarised): 35 s (bands at 5 k-points) and 50 s (bands at 222 k-points) on 16 vCPUs.", "Together these used 71 vCPU-minutes."]}}